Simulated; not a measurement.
{"molecule": "CuH(hfac)", "what": "How (hexafluoroacetylacetonato)hydridocopper ionises, takes up an electron and breaks into ions, in the gas", "formula": "C5H2CuF6O2", "ligands": {"hfac": "hexafluoroacetylacetonato"}, "about": "Each species is calculated as one molecule in vacuum, in its lowest form found. Molecules are chosen to fill series, and some have never been made.", "series": ["The ions of Cu(hfac)X, in the gas", "The ions of CuHX, in the gas", "The ions of CuH₂₋ₙ(hfac)ₙ, in the gas", "Ions by the loss of X from Cu(hfac)X, in the gas", "Ions by the loss of H from CuHX, in the gas", "Ions by the loss of hfac from Cu(hfac)X, in the gas", "Ions by the loss of X from CuHX, in the gas"], "method": {"program": "PySCF 2.15.1, with density fitting. Our own code converges most of its orbitals, by direct minimisation, moves the atoms, and does some of its sums in a faster order.", "structures": "Relaxed in ωB97X-D3(BJ) and def2-TZVP (def2-SVP on C and H past 12 atoms), with core potentials beyond Kr, and with diffuse s and p functions for an anion. Differences of its forces gave the harmonic vibrations. Hirshfeld's charges and spins rest on spherical, spin-restricted Hartree–Fock atoms in their ground configurations, with fractional fillings.", "search": "A neutral's shapes, conformers and spins were searched with the learned potential OrbMol-v2, and then with DFT. Each ion was relaxed in its likely spins, first in def2-SVP, from the neutral's structure, from forms that the potential proposed and, with up to 8 atoms, from stretched and bent ones. It's the lowest form that any start reached, even if its bonds changed. Other isomers weren't searched for, and may lie lower.", "energies": "Differences of single points on those structures, with all electrons and scalar relativity (X2C), in x2c-TZVPPall with diffuse s, p and d functions (on H, x2c-TZVPall with a diffuse s). Each electronic state is the lowest found in ωB97X-D3(BJ), and the other methods start from it. Open shells are unrestricted, and so is a singlet where that was found to lower it. The main method is ωB97M-V, whose VV10 term is added after convergence, and B2GP-PLYP is a double hybrid. Each species has the spin that is lowest in ωB97M-V, unless all three other functionals put another lower. PBE0, and r²SCAN more so, tend to spread a hole or an extra electron too widely, which makes such ions too stable. An anion counts only if it holds its electron, in ωB97M-V and at its own structure, since the energy of one that doesn't depends on the basis.", "shared_terms": "Every method's value includes the same spin–orbit shift, from two-component X2C with Boettger's screening, in a split-valence basis, with 30% exact and 70% non-collinear Slater exchange, whose spin part is scaled where a transition metal's spin would otherwise change. In tests that scaling itself lowered a state by up to 0.14 eV (2% of an ionisation energy), and which states had it isn't recorded. The shift can also miss much of a degenerate level's lowering, which matters most in small radicals of heavy metals. Adiabatic values and thresholds are for 0 K, with the same unscaled zero-point energies. Vertical ones have none. An affinity is positive where the anion lies below the neutral.", "neutrals_whose_search_was_refined_in_PBE0-D3(BJ)_in_dft": ["CuH(hfac)", "Cu(hfac)", "CuH", "hfac"]}, "checks_against_measurements": ["On 24 measured vertical ionisation energies of transition metals' compounds (d⁰ and d¹⁰ halides and oxides, metallocenes and two carbonyls), ωB97M-V is off by a mean of 0.22 eV (2.3%), which passes the limit of 5% that was set beforehand, as do its trends. It had no case like this one, so this counts as unchecked.", "On 23 measured adiabatic ionisation energies of transition metals' compounds (small oxides, carbonyls, Cp compounds and three monofluorides), ωB97M-V is off by a mean of 0.22 eV (2.9%), which passes the limit of 5% that was set beforehand, as do its trends. It had no case like this one, so this counts as unchecked.", "On 36 measured adiabatic electron affinities of transition metals' compounds (mostly oxides and carbonyls, with only two halides), ωB97M-V is off by a mean of 0.20 eV (9.8%), which passes the limit of 12% that was set beforehand, as do its trends. It had no case like this one, so this counts as unchecked.", "On 14 measured vertical detachment energies (two thirds of them of metal halides' closed-shell anions), ωB97M-V is off by a mean of 0.13 eV (2.7%), but that is too few to judge. It gave no value for 1 more. Its mean signed error is -2.0%, and its largest is 0.22 eV. Its differences between related molecules are 17% off, and 5 of the 5 that are clearly not zero have the right sign. The other methods' mean errors are PBE0-D3(BJ) 11.1% on 14, r²SCAN-D4 15.0% on 14, B2GP-PLYP-D3(BJ) 5.4% on 14, CCSD(T) 1.2% on 14.", "On 16 measured thresholds of dissociative ionisation (of halomethanes, three hydrides and three carbonyls), ωB97M-V is off by a mean of 0.25 eV (2.1%), which passes the limit of 3% that was set beforehand, as do its trends. It had no case like this one, so this counts as unchecked.", "Vertical affinities and the other thresholds have no check of their own."], "check_of_the_search": "120 of these molecules, of up to 25 atoms, were drawn at random and calculated again from other starts, with twice the search. Of 63 main-group ones, 59 kept their ionisation energies and adiabatic affinity within 0.05 eV (about 0.5% of an ionisation energy), and in 1 a value changed by over 0.2 eV or only one search found the ion. Of 57 with a transition metal, 54 kept their ionisation energies and adiabatic affinity within 0.05 eV (about 0.5% of an ionisation energy), and in none a value changed by over 0.2 eV or only one search found the ion.", "check_in_a_second_code": "Psi4 1.11 repeated ωB97M-V's single points for 56 small molecules drawn at random, from its own first guess and with no search for the electronic state. Of 99 adiabatic ionisation energies and affinities, 88 agree within 0.02 eV (about 0.2% of an ionisation energy, or 1% of an affinity), and 9 differ by over 0.1 eV. In 8 of those Psi4's total energies are the higher, as they would be if it stopped in a higher state. The median difference is 0.3 meV. ", "doubts": ["Some of these results are doubtful; see the notes after them."], "ionisation": {"vertical_ionisation_energy": {"eV": {"ωB97M-V": 10.05, "PBE0-D3(BJ)": 10.04, "r²SCAN-D4": 9.9, "B2GP-PLYP-D3(BJ)": 10.26}, "agreement": "They agree on its sign, and span 0.36 eV (4% of ωB97M-V's).", "of_which_eV": {"spin–orbit": 0.0}}, "adiabatic_ionisation_energy": {"the_ion_is": "rearranged", "eV": {"ωB97M-V": 7.16, "PBE0-D3(BJ)": 7.33, "r²SCAN-D4": 7.85, "B2GP-PLYP-D3(BJ)": 6.65}, "agreement": "They agree on its sign, and span 1.20 eV (17% of ωB97M-V's).", "of_which_eV": {"zero-point": 0.13, "spin–orbit": 0.01}}, "the_ion's_relaxation_from_the_neutral's_structure_in_ωB97M-V_eV": -3.02, "the_orbital_that_is_emptied_in_ωB97M-V": {"percent_on": {"C 2p": 54, "O 2p": 40}, "rms_radius_Å": 1.7, "without_that_electron_it_is_a": "triplet"}, "notes": ["CuH(hfac)⁺ has 1 stretched or broken Cu–H bond (2.84 Å) and 1 new O–H contact at a bonding distance (0.97 Å).", "A spectrum is unlikely to show the adiabatic value, since that form is so unlike the neutral, and a barrier may lie between them.", "In the search's def2-SVP, the lowest form with the neutral's bonds is a triplet 3.0 eV higher, which may not be a minimum."]}, "attachment": {"vertical_electron_affinity": {"eV": {"ωB97M-V": 2.39, "PBE0-D3(BJ)": 2.32, "r²SCAN-D4": 2.46, "B2GP-PLYP-D3(BJ)": 3.14}, "agreement": "They agree on its sign, and span 0.82 eV (34% of ωB97M-V's).", "of_which_eV": {"spin–orbit": 0.0}}, "adiabatic_electron_affinity": {"eV": {"ωB97M-V": 2.91, "PBE0-D3(BJ)": 2.77, "r²SCAN-D4": 2.74, "B2GP-PLYP-D3(BJ)": 3.54}, "agreement": "They agree on its sign, and span 0.80 eV (27% of ωB97M-V's).", "of_which_eV": {"zero-point": 0.08, "spin–orbit": 0.0}}, "anion's_vertical_detachment_energy": {"eV": {"ωB97M-V": 3.54, "PBE0-D3(BJ)": 3.44, "r²SCAN-D4": 3.44, "B2GP-PLYP-D3(BJ)": 4.23}, "agreement": "They agree on its sign, and span 0.79 eV (22% of ωB97M-V's).", "of_which_eV": {"spin–orbit": -0.01}}, "the_ion's_relaxation_from_the_neutral's_structure_in_ωB97M-V_eV": -0.44, "the_extra_electron's_orbital_in_the_relaxed_anion_in_ωB97M-V": {"percent_on": {"Cu 3d": 56, "Cu 4s": 24, "H 1s": 13, "O 2p": 4}, "rms_radius_Å": 1.4, "without_that_electron_it_is_a": "doublet"}}, "breaking": {"a_threshold_is": "The least energy that an electron has to bring, for two parts at rest in their lowest forms. An ion can appear later than that, since no barrier or rate of breaking is calculated, and attachment happens only at the molecule's resonances, which aren't calculated either. A negative threshold means that the step gives out energy. To break a bond into neutrals or an ion pair, an electron usually has to excite the molecule first, which can take several eV more than the energy given. Only the breaks that are listed were calculated, and another, such as one within a ligand or the loss of H2 or HX, may need less.", "breaks": [{"parts": [{"species": "Cu(hfac)", "name": "(hexafluoroacetylacetonato)copper", "spins": {"Cu(hfac)": "singlet", "Cu(hfac)⁺": "doublet", "Cu(hfac)⁻": "doublet"}, "in_ωB97M-V_eV": {"adiabatic ionisation energy": 8.91, "adiabatic electron affinity": 1.5}}, {"species": "H", "name": "hydrogen atom", "spins": {"H": "doublet", "H⁺": "singlet", "H⁻": "singlet"}, "in_ωB97M-V_eV": {"adiabatic ionisation energy": 13.45, "adiabatic electron affinity": 0.76}}], "thresholds": [{"bond dissociation energy at 0 K": "CuH(hfac) → Cu(hfac) + H", "eV": {"ωB97M-V": 1.72, "PBE0-D3(BJ)": 1.78, "r²SCAN-D4": 2.11, "B2GP-PLYP-D3(BJ)": 1.04}, "agreement": "They agree on its sign, and span 1.07 eV (62% of ωB97M-V's).", "of_which_eV": {"zero-point": -0.19, "spin–orbit": 0.0}}, {"dissociative ionisation": "e⁻ + CuH(hfac) → Cu(hfac)⁺ + H + 2 e⁻", "eV": {"ωB97M-V": 10.63, "PBE0-D3(BJ)": 10.43, "r²SCAN-D4": 10.49, "B2GP-PLYP-D3(BJ)": 10.64}, "agreement": "They agree on its sign, and span 0.21 eV (2% of ωB97M-V's).", "of_which_eV": {"zero-point": -0.19, "spin–orbit": 0.0}, "dissociation_energy_of_CuH(hfac)⁺_into_these_in_ωB97M-V_eV": 3.47}, {"dissociative ionisation": "e⁻ + CuH(hfac) → Cu(hfac) + H⁺ + 2 e⁻", "eV": {"ωB97M-V": 15.18, "PBE0-D3(BJ)": 15.42, "r²SCAN-D4": 15.71, "B2GP-PLYP-D3(BJ)": 14.62}, "agreement": "They agree on its sign, and span 1.09 eV (7% of ωB97M-V's).", "of_which_eV": {"zero-point": -0.19, "spin–orbit": 0.0}, "dissociation_energy_of_CuH(hfac)⁺_into_these_in_ωB97M-V_eV": 8.01}, {"dissociative attachment": "e⁻ + CuH(hfac) → Cu(hfac)⁻ + H", "eV": {"ωB97M-V": 0.22, "PBE0-D3(BJ)": 0.23, "r²SCAN-D4": 0.38, "B2GP-PLYP-D3(BJ)": -0.42}, "agreement": "They disagree on its sign, and span 0.80 eV (364% of ωB97M-V's).", "of_which_eV": {"zero-point": -0.28, "spin–orbit": 0.0}, "dissociation_energy_of_CuH(hfac)⁻_into_these_in_ωB97M-V_eV": 3.14}, {"dissociative attachment": "e⁻ + CuH(hfac) → Cu(hfac) + H⁻", "eV": {"ωB97M-V": 0.96, "PBE0-D3(BJ)": 1.2, "r²SCAN-D4": 1.43, "B2GP-PLYP-D3(BJ)": 0.53}, "agreement": "They agree on its sign, and span 0.90 eV (94% of ωB97M-V's).", "of_which_eV": {"zero-point": -0.19, "spin–orbit": 0.0}, "dissociation_energy_of_CuH(hfac)⁻_into_these_in_ωB97M-V_eV": 3.87}, {"ion pair": "e⁻ + CuH(hfac) → Cu(hfac)⁺ + H⁻ + e⁻", "eV": {"ωB97M-V": 9.87, "PBE0-D3(BJ)": 9.85, "r²SCAN-D4": 9.81, "B2GP-PLYP-D3(BJ)": 10.13}, "agreement": "They agree on its sign, and span 0.32 eV (3% of ωB97M-V's).", "of_which_eV": {"zero-point": -0.19, "spin–orbit": 0.0}}]}, {"parts": [{"species": "CuH", "name": "copper monohydride", "spins": {"CuH": "singlet", "CuH⁺": "doublet", "CuH⁻": "doublet"}, "in_ωB97M-V_eV": {"adiabatic ionisation energy": 9.38, "adiabatic electron affinity": 0.32}}, {"species": "hfac", "name": "the neutral radical of the hexafluoroacetylacetonato ligand", "spins": {"hfac": "doublet", "hfac⁺": "singlet", "hfac⁻": "singlet"}, "in_ωB97M-V_eV": {"adiabatic ionisation energy, to hfac⁺ (rearranged)": 9.98, "adiabatic electron affinity": 4.0}, "notes": ["hfac⁺ has 1 new C–O contact at a bonding distance (1.57 Å).", "In the search's def2-SVP, the lowest form with the neutral's bonds is a triplet 0.9 eV higher, which may not be a minimum.", "In ωB97M-V the form found of hfac⁺ lies 0.07 eV above CF3C(O)CHCO and CF3⁺, so it's at best metastable, and a loose complex of those would be lower."]}], "thresholds": [{"bond dissociation energy at 0 K": "CuH(hfac) → CuH + hfac", "eV": {"ωB97M-V": 2.73, "PBE0-D3(BJ)": 2.84, "r²SCAN-D4": 3.13, "B2GP-PLYP-D3(BJ)": 2.39}, "agreement": "They agree on its sign, and span 0.74 eV (27% of ωB97M-V's).", "of_which_eV": {"zero-point": -0.17, "spin–orbit": 0.01}}, {"dissociative ionisation": "e⁻ + CuH(hfac) → CuH⁺ + hfac + 2 e⁻", "eV": {"ωB97M-V": 12.1, "PBE0-D3(BJ)": 12.21, "r²SCAN-D4": 12.58, "B2GP-PLYP-D3(BJ)": 12.39}, "agreement": "They agree on its sign, and span 0.48 eV (4% of ωB97M-V's).", "of_which_eV": {"zero-point": -0.19, "spin–orbit": 0.0}, "dissociation_energy_of_CuH(hfac)⁺_into_these_in_ωB97M-V_eV": 4.94}, {"dissociative ionisation": "e⁻ + CuH(hfac) → CuH + hfac⁺ (rearranged) + 2 e⁻", "eV": {"ωB97M-V": 12.71, "PBE0-D3(BJ)": 12.88, "r²SCAN-D4": 13.19, "B2GP-PLYP-D3(BJ)": 12.36}, "agreement": "They agree on its sign, and span 0.83 eV (7% of ωB97M-V's).", "of_which_eV": {"zero-point": -0.14, "spin–orbit": 0.01}, "dissociation_energy_of_CuH(hfac)⁺_into_these_in_ωB97M-V_eV": 5.55}, {"dissociative attachment": "e⁻ + CuH(hfac) → CuH⁻ + hfac", "eV": {"ωB97M-V": 2.4, "PBE0-D3(BJ)": 2.38, "r²SCAN-D4": 2.55, "B2GP-PLYP-D3(BJ)": 2.03}, "agreement": "They agree on its sign, and span 0.52 eV (22% of ωB97M-V's).", "of_which_eV": {"zero-point": -0.2, "spin–orbit": 0.01}, "dissociation_energy_of_CuH(hfac)⁻_into_these_in_ωB97M-V_eV": 5.32}, {"dissociative attachment": "e⁻ + CuH(hfac) → CuH + hfac⁻", "eV": {"ωB97M-V": -1.27, "PBE0-D3(BJ)": -1.15, "r²SCAN-D4": -0.89, "B2GP-PLYP-D3(BJ)": -1.78}, "agreement": "They agree on its sign, and span 0.89 eV (70% of ωB97M-V's).", "of_which_eV": {"zero-point": -0.17, "spin–orbit": 0.01}, "dissociation_energy_of_CuH(hfac)⁻_into_these_in_ωB97M-V_eV": 1.64}, {"ion pair": "e⁻ + CuH(hfac) → CuH⁺ + hfac⁻ + e⁻", "eV": {"ωB97M-V": 8.1, "PBE0-D3(BJ)": 8.22, "r²SCAN-D4": 8.56, "B2GP-PLYP-D3(BJ)": 8.21}, "agreement": "They agree on its sign, and span 0.46 eV (6% of ωB97M-V's).", "of_which_eV": {"zero-point": -0.18, "spin–orbit": 0.0}}]}], "notes": ["In ωB97M-V the lowest dissociative ionisation here is e⁻ + CuH(hfac) → Cu(hfac)⁺ + H + 2 e⁻, at 10.63 eV. It's the lowest in the other methods too.", "In ωB97M-V the lowest dissociative attachment here is e⁻ + CuH(hfac) → CuH + hfac⁻, at -1.27 eV. It's the lowest in the other methods too."]}, "structures": [{"species": "CuH(hfac)", "spin": "doublet", "⟨S²⟩_in_ωB97M-V": 0.75, "in_ωB97X-D3(BJ)": {"parts": [{"part": "Cu", "count": 1, "Hirshfeld_charge_e": 0.56, "Hirshfeld_spin": 0.73}, {"part": "H", "count": 1, "distances_Å": {"Cu–H": 1.488}, "Hirshfeld_charge_e": -0.17, "Hirshfeld_spin": 0.17}, {"part": "hfac", "count": 1, "distances_Å": {"Cu–O": [1.917, 1.955]}, "Hirshfeld_charge_e": -0.39, "Hirshfeld_spin": 0.1}], "angles_degrees": {"H–Cu–O": [101, 164], "O–Cu–O": [95]}, "zero_point_energy_eV": 2.039, "atoms_Å": "Cu 0.000 0.000 0.000; H -0.876 -0.084 1.200; F 1.394 4.577 -2.149; C 0.711 4.015 -1.140; F 1.222 4.472 0.012; F -0.564 4.418 -1.227; C 0.777 2.467 -1.166; O 0.119 1.937 -0.237; C 1.531 1.842 -2.175; C 1.636 0.451 -2.261; C 2.478 -0.170 -3.399; F 1.699 -0.941 -4.171; F 3.449 -0.937 -2.882; F 3.051 0.757 -4.181; O 1.112 -0.413 -1.506; H 2.045 2.457 -2.908"}}, {"species": "CuH(hfac)⁺", "spin": "singlet", "spins_relaxed": ["singlet", "triplet"], "starts_relaxed": {"by the learned potential": 52, "by DFT": 5}, "in_ωB97X-D3(BJ)": {"parts": [{"part": "Cu", "count": 1, "Hirshfeld_charge_e": 0.61}, {"part": "H", "count": 1, "distances_Å": {"Cu–H": 2.843}, "Hirshfeld_charge_e": 0.22}, {"part": "hfac", "count": 1, "distances_Å": {"Cu–O": [1.972, 2.14]}, "Hirshfeld_charge_e": 0.17}], "angles_degrees": {"H–Cu–O": [16, 107], "O–Cu–O": [91]}, "zero_point_energy_eV": 2.167, "atoms_Å": "Cu 0.000 0.000 0.000; H -0.544 2.246 1.656; F 0.985 5.300 0.634; C 0.051 4.389 0.845; F -0.084 4.183 2.172; F -1.119 4.824 0.374; C 0.405 3.046 0.184; O -0.163 1.978 0.800; C 1.164 2.991 -0.927; C 1.532 1.792 -1.675; C 2.490 2.026 -2.879; F 2.731 0.897 -3.520; F 3.636 2.537 -2.412; F 1.928 2.910 -3.712; O 1.172 0.640 -1.450; H 1.548 3.942 -1.300"}}, {"species": "CuH(hfac)⁻", "spin": "singlet", "spins_relaxed": ["singlet", "triplet"], "starts_relaxed": {"by the learned potential": 24, "by DFT": 4}, "in_ωB97X-D3(BJ)": {"parts": [{"part": "Cu", "count": 1, "Hirshfeld_charge_e": 0.05}, {"part": "H", "count": 1, "distances_Å": {"Cu–H": 1.524}, "Hirshfeld_charge_e": -0.31}, {"part": "hfac", "count": 1, "distances_Å": {"Cu–O": [1.989, 2.494]}, "Hirshfeld_charge_e": -0.74}], "angles_degrees": {"H–Cu–O": [117, 162], "O–Cu–O": [80]}, "zero_point_energy_eV": 1.956, "atoms_Å": "Cu 0.000 0.000 0.000; H -0.829 -0.442 1.200; F 1.517 4.965 -2.504; C 0.796 4.463 -1.474; F 1.294 5.011 -0.348; F -0.463 4.924 -1.622; C 0.809 2.906 -1.382; O 0.153 2.449 -0.448; C 1.564 2.213 -2.368; C 1.660 0.818 -2.380; C 2.514 0.174 -3.505; F 1.770 -0.668 -4.250; F 3.531 -0.543 -2.985; F 3.063 1.067 -4.360; O 1.161 -0.033 -1.614; H 2.086 2.782 -3.132"}}], "notes_on_the_results": {"doubts": ["The double hybrid lies 0.70 eV outside the other functionals' range for the anion's vertical detachment energy (and over 0.6 eV for the adiabatic electron affinity, the vertical electron affinity and 2 thresholds). Either side may be wrong, as where one determinant describes a species badly."]}, "run_times": ["ωB97X-D3(BJ) relaxations of a neutral species, with its vibrations, and its single points in four functionals and with spin–orbit coupling, and its ions at that structure, its Hartree–Fock orbitals and its dipole in small fields, in PySCF, 3 runs (14 to 16 atoms): 1,378 to 2,862 s each on 16 vCPUs (AMD EPYC).", "search over the ions' shapes, conformers and spins, with the learned potential OrbMol-v2, 3 runs (14 to 16 atoms): 43 to 116 s each on 4 vCPUs (AMD EPYC).", "ωB97X-D3(BJ) relaxations of a cation, with its vibrations, and its single points in four functionals and with spin–orbit coupling, in PySCF, 3 runs (14 to 16 atoms): 1,197 to 2,640 s each on 16 vCPUs (AMD EPYC).", "ωB97X-D3(BJ) relaxations of an anion, with its vibrations, and its single points in four functionals and with spin–orbit coupling, in PySCF, 3 runs (14 to 16 atoms): 806 to 2,122 s each on 16 vCPUs (AMD EPYC).", "ωB97X-D3(BJ) relaxations of a neutral species, with its vibrations, and its single points in four functionals and with spin–orbit coupling, and its ions at that structure, its Hartree–Fock orbitals and its dipole in small fields, in PySCF, 2 runs (1 to 2 atoms): 6 to 59 s each on 4 vCPUs (AMD EPYC).", "ωB97X-D3(BJ) relaxations of a cation, with its vibrations, and its single points in four functionals and with spin–orbit coupling, in PySCF, 2 runs (1 to 2 atoms): 4 to 36 s each on 4 vCPUs (AMD EPYC, Intel Xeon).", "ωB97X-D3(BJ) relaxations of an anion, with its vibrations, and its single points in four functionals and with spin–orbit coupling, in PySCF, 2 runs (1 to 2 atoms): 4 to 64 s each on 4 vCPUs (AMD EPYC)."]}